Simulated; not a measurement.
{"layers_of": "OH", "formula": "HO", "series": "Only the coverage changes.", "face": "NiSi₂(111)", "about": "Part of a network of reactions for the thermal atomic layer deposition of NiSi2 on itself. The slab was cut from the crystal at rev-vdW-DF2's lattice (a = 5.437 Å), and is 10.9 Å thick, with its lowest 50% of atoms held and Si outermost. In rev-vdW-DF2 it had the lowest surface energy of 18 endings of 9 low-index faces that aren't polar, each in its smallest cell, at chemical potentials midway between those of the film's equilibria with its two neighbouring solids. In rev-vdW-DF2's tests of this slab with Cl, CO and an adatom, a finer k-mesh than the energies' moved an energy of adsorption by up to 0.02 eV (2.5%), a wider cell (where the site was the same) by 0.009 eV (1.1%), and more held layers by 0.01 eV (1.2%), where the percentages are of those energies' mean size.", "method": "Plane-wave PAW DFT in our DFT code. rev-vdW-DF2 made the structures and vibrations, from starts that learned potentials proposed, and r²SCAN+rVV10, optB88-vdW and RPBE are single points on those structures. optB88-vdW is close kin to rev-vdW-DF2, so their agreement shows little. RPBE has no dispersion, so it binds large fragments too weakly, to the slab and to each other. A star marks what is adsorbed. Energies are electronic, with no zero-point energy unless they say so. PET-MAD ran with D3 dispersion. The slab is Ni36Si72, with its lowest 54 atoms held, in a cell of 1.15 nm² by 27.5 Å, with a dipole correction. Its k-mesh is 2×2 shifted for structures and 3×3 shifted for energies, which are extrapolated from a Gaussian smearing of 0.2 eV. Each energy had a search for lower electronic states. rev-vdW-DF2's also tested for a magnet, and the other methods have spin only where it found one. Each layer is the lowest that was found with every copy whole and touching the slab, and with no atom of the slab over about 1.8 Å from its site. It has to repeat with the cell, so an order that doesn't fit is missed. Copies may not come within bonding distance, of about 1.25 single bonds, except by metal, Si or B atoms, or as bare P. Nothing here tests a layer against breaking up, or against a compound of the film.", "known_errors": ["Against 9 binding energies of H, O and small molecules on Ru, Rh and Ir, derived from measurements, the mean absolute error was 0.33 eV (29% of the mean size) in rev-vdW-DF2, 0.49 (43%) in r²SCAN+rVV10, 0.33 (29%) in optB88-vdW and 0.29 (25%) in RPBE. In rev-vdW-DF2, all of them were too strong. RPBE's error is mostly that of NH₃ and two alkanes, which it binds too weakly or not at all. In rev-vdW-DF2, 7 differences between them of over 0.2 eV (0.61 on average) were 25% off, and 100% had the right sign. So rev-vdW-DF2 missed our pass mark (0.2 eV and 25%, with differences under 50% off and 85% right in sign). Trends between faces are barely tested. No measured case had a halogen, a precursor or a large ligand, or was on Mo or a compound.", "Against the 7 densest layers seen in vacuum on Ru and Rh, the mean absolute error was 0.10 of a layer (17% of the mean size) in rev-vdW-DF2, 0.14 (23%) in r²SCAN+rVV10, 0.10 (17%) in optB88-vdW and 0.08 (14%) in RPBE. Ours end where one more molecule binds by under 30 kT, partly at assumed temperatures, and Cl's and Br's were 56% and 31% too dense in rev-vdW-DF2, though slow sticking may limit the measured ones. Against 2 measured falls of binding with coverage on Ru, the mean absolute error was 0.18 eV (41% of the mean size) in rev-vdW-DF2, 0.15 (34%) in r²SCAN+rVV10, 0.18 (40%) in optB88-vdW and 0.07 (16%) in RPBE. So rev-vdW-DF2 met our pass mark (20% in the layers, and 0.2 eV and 50% in the falls). No measured case was of a large ligand, or on Mo or a compound.", "For 42 random fragments and faces, a search twice as long from another seed differed by 0.010 eV a copy on average over 216 counts (4% of their mean change with coverage), and 0.24 at worst, where no atom of the slab had moved by over 0.8 Å. Where one had, it was 0.037 eV a copy on average over 69 counts (11% of their mean change with coverage), and 0.23 at worst.", "In 54 random cases with no spin in the narrower cells, VASP's r²SCAN+rVV10 gave the changes in a copy's mean energy with coverage within 0.011 eV of this program's on average (2.4% of their mean size), and 0.05 eV at worst."], "search": "At each count the learned potential PET-MAD began 64 to 96 relaxations, of ordered and random arrangements and of changes to the lowest. Another learned potential also ranked the lowest, with short anneals. DFT relaxed up to 4 of each count, and a lower one may exist.", "reaction": "H2O(g) → OH* + 0.5 H2(g)", "how_to_read": "A further copy's energy is the mean for those added since the row before. Structures have z from the clean slab's highest atom. Distances between copies leave out H. Only the last listed copy vibrates, with everything else still, and it needn't be a typical one.", "clean_face_in_rev-vdW-DF2": {"sides_Å": [[11.53, 0.0], [-5.77, 9.99]], "repeats_of_its_smallest_cell": 9, "work_function_eV": 4.74, "highest_atoms_Å": "Si 0.06 2.19 -1.44; Si -1.87 5.52 -1.44; Si -3.79 8.85 -1.44; Si 3.90 2.19 -1.44; Si 1.98 5.52 -1.44; Si 0.06 8.85 -1.44; Si 7.75 2.19 -1.44; Si 5.82 5.52 -1.44; Si 3.90 8.85 -1.44; Ni 1.98 1.08 -0.72; Ni 0.06 4.41 -0.73; Ni -1.87 7.74 -0.72; Ni 5.82 1.08 -0.72; Ni 3.90 4.41 -0.72; Ni 1.98 7.74 -0.72; Ni 9.67 1.08 -0.72; Ni 7.75 4.41 -0.72; Ni 5.82 7.74 -0.72; Si 5.82 9.96 0.00; Si 9.67 3.30 0.00; Si 7.75 6.63 0.00; Si -1.87 9.96 0.00; Si 1.98 3.30 0.00; Si 0.06 6.63 0.00; Si 1.98 9.96 0.00; Si 5.82 3.30 0.00; Si 3.90 6.63 0.00"}, "layers": [{"copies": 1, "per_nm²": 0.9, "each_further_copy_eV": {"rev-vdW-DF2": -1.13, "r²SCAN+rVV10": -1.29, "optB88-vdW": -1.21, "RPBE": -0.86, "range": "0.43 eV, 38% of their mean size (0.16 eV without RPBE)", "signs": "agree"}, "in_rev-vdW-DF2": {"copies_by_their_bonds": {"O to 1 Si": 1}, "bonds_to_the_slab_Å": {"O–Si": "1.66"}, "mean_bader_charge_e": -0.8, "work_function_eV": 4.69, "largest_move_of_a_slab_atom_Å": 0.06, "the_last_copy's_wavenumbers_cm-1": "104 131 144 639 782 3673", "structure_Å": "O 5.82 3.19 1.72; H 5.83 4.04 2.20"}}, {"copies": 4, "per_nm²": 3.5, "each_further_copy_eV": {"rev-vdW-DF2": -1.13, "r²SCAN+rVV10": -1.26, "optB88-vdW": -1.21, "RPBE": -0.86, "range": "0.40 eV, 36% of their mean size (0.13 eV without RPBE)", "signs": "agree"}, "mean_of_all_copies_eV": {"rev-vdW-DF2": -1.13, "r²SCAN+rVV10": -1.26, "optB88-vdW": -1.21, "RPBE": -0.86}, "in_rev-vdW-DF2": {"copies_by_their_bonds": {"O to 1 Si": 4}, "bonds_to_the_slab_Å": {"O–Si": "1.67"}, "to_the_nearest_other_copy_Å": "3.62 to 3.74", "mean_bader_charge_e": -0.8, "work_function_eV": 4.78, "largest_move_of_a_slab_atom_Å": 0.12, "the_last_copy's_wavenumbers_cm-1": "120 131 340 627 847 3619", "structure_Å": "O -1.77 10.00 1.76; H -1.34 9.22 2.17; O 5.99 3.20 1.76; H 5.47 2.49 2.17; O -0.03 6.69 1.77; H -0.45 5.92 2.20; O 9.60 3.48 1.78; H 8.71 3.42 2.16"}}, {"copies": 6, "per_nm²": 5.2, "each_further_copy_eV": {"rev-vdW-DF2": -0.98, "r²SCAN+rVV10": -1.09, "optB88-vdW": -1.07, "RPBE": -0.67, "range": "0.42 eV, 44% of their mean size (0.11 eV without RPBE)", "signs": "agree"}, "mean_of_all_copies_eV": {"rev-vdW-DF2": -1.08, "r²SCAN+rVV10": -1.2, "optB88-vdW": -1.17, "RPBE": -0.8}, "in_rev-vdW-DF2": {"copies_by_their_bonds": {"O to 1 Si": 6}, "bonds_to_the_slab_Å": {"O–Si": "1.67 to 1.68"}, "to_the_nearest_other_copy_Å": "3.46", "mean_bader_charge_e": -0.8, "work_function_eV": 4.68, "largest_move_of_a_slab_atom_Å": 0.13, "the_last_copy's_wavenumbers_cm-1": "121 132 279 611 840 3646", "structure_Å": "O 3.76 0.01 1.77; H 3.61 0.90 2.14; O -3.92 6.67 1.77; H -4.06 7.56 2.14; O 5.69 3.34 1.77; H 5.53 4.23 2.14; O -5.60 9.70 1.75; H -5.36 10.50 2.24; O 4.02 6.37 1.75; H 4.27 7.17 2.24; O 2.09 3.04 1.75; H 2.33 3.84 2.25"}}, {"copies": 9, "per_nm²": 7.8, "each_further_copy_eV": {"rev-vdW-DF2": -0.95, "r²SCAN+rVV10": -1.04, "optB88-vdW": -1.04, "RPBE": -0.66, "range": "0.38 eV, 41% of their mean size (0.09 eV without RPBE)", "signs": "agree"}, "mean_of_all_copies_eV": {"rev-vdW-DF2": -1.04, "r²SCAN+rVV10": -1.15, "optB88-vdW": -1.12, "RPBE": -0.75}, "in_rev-vdW-DF2": {"copies_by_their_bonds": {"O to 1 Si": 9}, "bonds_to_the_slab_Å": {"O–Si": "1.67"}, "to_the_nearest_other_copy_Å": "3.72 to 3.79", "mean_bader_charge_e": -0.8, "work_function_eV": 4.59, "largest_move_of_a_slab_atom_Å": 0.13, "the_last_copy's_wavenumbers_cm-1": "114 124 258 626 850 3638", "structure_Å": "O 1.86 3.33 1.79; H 2.49 2.73 2.23; O 1.80 9.97 1.78; H 2.44 9.39 2.24; O -0.12 6.64 1.78; H 0.52 6.06 2.24; O -3.83 6.77 1.78; H -2.97 6.60 2.20; O -1.91 10.10 1.78; H -1.05 9.93 2.20; O -2.04 3.31 1.78; H -1.40 2.73 2.24; O 5.78 3.44 1.78; H 6.64 3.27 2.20; O -5.83 9.99 1.79; H -5.20 9.40 2.23; O 3.78 6.66 1.79; H 4.42 6.06 2.23"}}, {"copies": 11, "per_nm²": 9.5, "mean_of_all_copies_eV": {"rev-vdW-DF2": -1.03, "r²SCAN+rVV10": -1.14, "optB88-vdW": -1.12, "RPBE": -0.67}, "in_rev-vdW-DF2": {"copies_by_their_bonds": {"O to 1 Si": 9, "O to 1 Ni and 1 Si": 2}, "bonds_to_the_slab_Å": {"O–Ni": "2.13", "O–Si": "1.67 to 1.73"}, "to_the_nearest_other_copy_Å": "2.67 to 3.46", "mean_bader_charge_e": -0.79, "work_function_eV": 4.68, "largest_move_of_a_slab_atom_Å": 0.81, "the_last_copy_is_bonded": "O to 1 Si", "the_last_copy's_wavenumbers_cm-1": "123 127 283 619 840 3636", "structure_Å": "O 1.74 3.11 1.72; H 1.09 3.71 2.13; O -4.91 5.94 2.10; H -5.03 4.96 2.23; O -0.09 6.67 1.74; H 0.32 7.44 2.19; O 5.99 3.26 1.78; H 5.51 2.53 2.21; O 1.97 10.07 1.77; H 2.87 9.89 2.13; O -1.11 -0.62 2.08; H -1.35 -1.58 2.18; O -4.67 10.48 1.07; H -4.73 11.31 1.61; O -1.75 10.11 1.69; H -2.61 9.84 2.06; O -2.86 7.29 1.07; H -2.21 6.87 1.68; O 3.96 6.71 1.84; H 4.83 6.35 2.16; O 9.82 3.36 1.79; H 9.09 2.90 2.25"}}, {"copies": 13, "per_nm²": 11.3, "mean_of_all_copies_eV": {"rev-vdW-DF2": -1.01, "r²SCAN+rVV10": -1.12, "optB88-vdW": -1.1, "RPBE": -0.62}, "in_rev-vdW-DF2": {"copies_by_their_bonds": {"O to 1 Si": 9, "O to 1 Ni and 1 Si": 4}, "bonds_to_the_slab_Å": {"O–Ni": "2.14 to 2.16", "O–Si": "1.68 to 1.73"}, "to_the_nearest_other_copy_Å": "2.51 to 2.81", "mean_bader_charge_e": -0.79, "work_function_eV": 4.54, "largest_move_of_a_slab_atom_Å": 1.34, "the_last_copy_is_bonded": "O to 1 Si", "the_last_copy's_wavenumbers_cm-1": "161 236 418 584 872 3595", "structure_Å": "O 3.90 -0.12 1.71; H 4.05 0.78 2.06; O 9.79 3.46 1.75; H 10.00 2.64 2.26; O 3.94 6.59 1.75; H 4.51 5.84 2.08; O 10.26 0.76 2.58; H 9.30 0.54 2.61; O 5.53 8.63 1.21; H 4.89 8.02 1.67; O 5.81 4.59 2.08; H 6.55 5.23 2.18; O 0.06 7.92 2.09; H -0.72 8.53 2.18; O 1.86 10.01 1.77; H 1.30 9.26 2.12; O 7.67 6.60 1.78; H 7.43 7.49 2.11; O 0.97 0.84 1.21; H 1.17 1.68 1.69; O 5.73 2.15 1.07; H 6.44 1.81 1.67; O 0.14 5.45 1.10; H -0.60 5.10 1.66; O 1.97 3.21 1.66; H 1.61 4.03 2.05"}}, {"copies": 15, "per_nm²": 13.0, "mean_of_all_copies_eV": {"rev-vdW-DF2": -0.99, "r²SCAN+rVV10": -1.1, "optB88-vdW": -1.08, "RPBE": -0.57}, "in_rev-vdW-DF2": {"copies_by_their_bonds": {"O to 1 Si": 12, "O to 1 Ni and 1 Si": 3}, "bonds_to_the_slab_Å": {"O–Ni": "2.10 to 2.18", "O–Si": "1.68 to 1.72"}, "to_the_nearest_other_copy_Å": "2.52 to 2.72", "mean_bader_charge_e": -0.79, "work_function_eV": 3.88, "largest_move_of_a_slab_atom_Å": 1.31, "the_last_copy_is_bonded": "O to 1 Si", "the_last_copy's_wavenumbers_cm-1": "252 282 637 876 1025 3146", "structure_Å": "O 10.13 0.74 2.54; H 10.54 0.44 3.38; O 2.08 3.27 1.67; H 1.54 2.49 1.94; O -3.82 6.51 1.67; H -2.99 6.74 2.16; O 5.41 2.00 1.22; H 6.24 1.68 1.66; O -1.29 7.34 2.53; H -1.56 8.29 2.53; O 7.52 0.36 1.66; H 8.35 0.48 2.17; O 3.77 6.72 1.66; H 4.06 5.90 2.14; O 9.71 3.40 1.67; H 9.81 2.57 2.19; O -0.19 5.35 1.22; H -0.80 4.73 1.70; O 4.53 4.22 2.53; H 3.59 3.91 2.55; O 1.02 7.58 1.12; H 1.64 7.17 1.76; O 6.81 4.12 1.20; H 7.08 4.95 1.69; O 3.69 -0.06 1.65; H 4.14 0.76 1.94; O 0.98 0.86 1.30; H 1.64 0.23 1.68; O 5.54 8.64 1.31; H 4.87 8.01 1.70"}}, {"copies": 18, "per_nm²": 15.6, "mean_of_all_copies_eV": {"rev-vdW-DF2": -0.89, "r²SCAN+rVV10": -0.98, "optB88-vdW": -0.99, "RPBE": -0.44}, "in_rev-vdW-DF2": {"copies_by_their_bonds": {"O to 1 Si": 13, "O to 1 Ni and 1 Si": 5}, "bonds_to_the_slab_Å": {"O–Ni": "1.98 to 2.04", "O–Si": "1.66 to 1.72"}, "to_the_nearest_other_copy_Å": "2.47 to 2.59", "mean_bader_charge_e": -0.79, "work_function_eV": 4.18, "largest_move_of_a_slab_atom_Å": 1.71, "the_last_copy_is_bonded": "O to 1 Si", "the_last_copy's_wavenumbers_cm-1": "251 390 573 678 1033 3410", "structure_Å": "O 0.13 5.26 0.97; H -0.42 4.75 1.62; O 4.17 6.88 1.65; H 3.35 6.82 2.22; O 3.65 2.12 2.45; H 4.39 2.80 2.26; O 1.16 2.86 2.64; H 1.31 2.35 3.45; O 1.07 -4.09 2.05; H 0.89 -3.30 2.59; O 4.25 -0.22 1.79; H 4.09 0.73 2.20; O 0.15 -1.38 1.07; H -0.57 -1.81 1.62; O 7.51 2.59 2.12; H 7.42 1.66 2.44; O 1.85 6.37 2.59; H 1.44 6.33 3.48; O 1.22 9.82 2.28; H 0.24 9.85 2.38; O 1.71 -0.21 2.85; H 2.63 -0.50 2.65; O -1.62 3.36 1.54; H -2.50 3.13 1.98; O -2.79 7.23 0.92; H -2.08 6.97 1.57; O 8.94 0.43 0.84; H 9.67 0.48 1.57; O 2.67 4.09 0.98; H 2.46 4.77 1.67; O 5.32 3.80 1.50; H 5.68 4.62 1.93; O 5.22 -2.66 2.25; H 4.97 -1.71 2.24; O -0.54 0.81 2.16; H -0.51 1.80 2.21"}}], "denser_layers": "With 19 copies PET-MAD's relaxations left no such layer: one of the slab's atoms left its site (28 starts); a copy broke up (3 starts); two copies came within bonding distance (1 start). DFT didn't try that count. So the last row is where the search ended, and a real layer may saturate before or after it.", "whether_the_methods_agree_on_further_copies": {"margin_eV": 0.05, "on_each_member's_sign": {"agree": 4, "disagree": 0}, "on_each_pair's_order": {"agree": 4, "disagree": 0, "too_close_to_tell": 2}}, "doubts": ["Some of these results are doubtful; see the notes after them."], "notes_on_the_results": {"doubts": ["With 11, 13, 15, 18 in the cell, atoms of the slab move by up to 1.7 Å, which the listed structures don't show. So those energies include a lifting of atoms or a rebuilding of the face, which wasn't searched for itself. They can lie several eV a cell above the lowest, so no further copy's energy is listed between such a row and the next."]}, "run_times": ["a search for a fragment's layers with the learned potential PET-MAD (152 atoms): 4,713 s on 16 vCPUs (AMD EPYC).", "anneals by molecular dynamics, and relaxations with a learned potential, and not DFT, 8 runs (110 to 144 atoms): 101 to 153 s each on one shared H100.", "relaxations with a learned potential, and not DFT, 8 runs (110 to 144 atoms): 1 to 4 s each on one shared H100.", "rev-vdW-DF2 relaxation of a slab in our DFT code, 31 runs (108 to 144 atoms): 33 to 255 s each on 16 vCPUs (AMD EPYC, Intel Xeon).", "rev-vdW-DF2 single point on a slab in our DFT code, with a search for lower electronic states, 10 runs (108 to 144 atoms): 26 to 673 s each on 16 vCPUs (AMD EPYC, Intel Xeon).", "r²SCAN+rVV10 single point on a slab in our DFT code, with a search for lower electronic states, 9 runs (108 to 144 atoms): 128 to 297 s each on 16 vCPUs (AMD EPYC).", "optB88-vdW single point on a slab in our DFT code, with a search for lower electronic states, 9 runs (108 to 144 atoms): 47 to 86 s each on 16 vCPUs (AMD EPYC, Intel Xeon).", "RPBE single point on a slab in our DFT code, with a search for lower electronic states, 9 runs (108 to 144 atoms): 39 to 69 s each on 16 vCPUs (AMD EPYC).", "rev-vdW-DF2 force constants of an adsorbate by finite differences in our DFT code, 8 runs (110 to 144 atoms): 242 to 312 s each on 16 vCPUs (AMD EPYC)."]}